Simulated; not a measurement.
{"formula": "Zr2Zn2Sn", "space_group": "Cmmm", "property": "relaxed structure and formation energy", "method": {"name": "r²SCAN", "program": "dft", "known_error": "On alloys and other crystals with few anions or none in our tests, it missed measured formation enthalpies by 0.05 eV per atom and volumes by 1.5% on average. Its competing phases and elements may have used any of our builds. Put on one zero, their energies agreed within 0.13 meV per atom in nine of ten, but about one magnetic run in fifty ended in another state."}, "notes": ["A learned potential took the relaxation's first steps, and DFT finished it. No distortion of lower symmetry was looked for, except any that an order of spins or orbitals brings, so the crystal may be unstable against one.", "The values with spin–orbit coupling rest on a further run, with no atom moved. All the others leave it out.", "The hull is built from a list of measured and predicted phases of these elements, in the same method. Most of those were relaxed by a learned potential and then loosely by DFT, which in a few left the potential's cell as it was.", "In our tests the cohesive energies of 22 transition metals missed by 0.4 eV per atom on average, and a compound carries its elements' errors in proportion.", "The states at the Fermi level are averaged over about 0.1 eV.", "The formation energy is relative to ω-Zr (lower in r²SCAN than its usual form), hcp Zn and grey Sn.", "Our list of phases has no other structure of this formula, so none was compared.", "r²SCAN puts grey tin, the reference for Sn, about 0.1 eV per atom too far below white tin, the metal (against the real difference in Mehl et al., arXiv:2010.07168). So a metal's formation energy can be about 0.1 eV too high for each Sn atom, as our fit to measured intermetallics also finds, with a wide scatter. That changes its energy above the hull only where elemental Sn is a competing phase."], "values": {"formation_energy_eV_per_atom": -0.434, "energy_above_hull_meV_per_atom": 53, "cohesive_energy_eV_per_atom": 3.95, "band_gap_eV": 0.0, "states_at_fermi_level_per_eV_per_atom": 0.48, "unenhanced_sommerfeld_coefficient_mJ_per_K2_per_mol_of_atoms": 1.13, "density_g_per_cm3": 7.62, "volume_Å3_per_atom": 18.84, "magnetic_order": "none", "formation_energy_with_spin_orbit_eV_per_atom": -0.435, "band_gap_with_spin_orbit_eV": 0.0, "states_at_fermi_level_with_spin_orbit_per_eV_per_atom": 0.48, "dimensions_of_bonding": 3, "is_polar": false, "nearest_neighbours_Å": {"Zn–Zn": 2.48, "Zn–Sn": 2.73, "Zr–Zn": 2.85}, "neighbours": {"Zr": "6 Zn (2 at 2.85 and 4 at 2.91 Å), 4 Sn at 3.16 Å and 3 Zr at 3.27 Å", "Zn": "2 Zn at 2.48 Å, 1 Sn at 2.73 Å and 6 Zr (2 at 2.85 and 4 at 2.91 Å)", "Sn": "2 Zn at 2.73 Å (180° apart), 8 Zr at 3.16 Å and 2 Sn at 3.27 Å [cuboctahedron]"}, "lowest_mixture_of_other_formulas": [{"formula": "Zr5ZnSn3", "space_group": "P6_3/mcm", "share_of_atoms": 0.6, "formation_energy_eV_per_atom": -0.644, "structure_is_from": "the Materials Project"}, {"formula": "ZrZn4", "space_group": "Fm-3m", "share_of_atoms": 0.246, "formation_energy_eV_per_atom": -0.284, "structure_is_by_analogy": true}, {"formula": "Zr5Zn39", "space_group": "C2/m", "share_of_atoms": 0.154, "formation_energy_eV_per_atom": -0.203, "structure_is_from": "the Materials Project"}], "energy_above_that_mixture_meV_per_atom": 53}, "structure": {"cell": {"a": 4.294, "b": 13.396, "c": 3.274}, "sites": [["Zr", "4i", 0, 0.122, 0], ["Zn", "4j", 0, 0.2965, 0.5], ["Sn", "2c", 0.5, 0, 0.5]], "relaxed_in": "r²SCAN", "before_relaxation": {"source": "a calculated one from the Alexandria database", "space_group": "Cmmm", "cell": {"a": 4.345, "b": 13.554, "c": 3.261}, "sites": [["Zr", "4i", 0, 0.1208, 0], ["Zn", "4j", 0, 0.296, 0.5], ["Sn", "2c", 0.5, 0, 0.5]]}}, "notes_on_the_results": {"notes": ["No lower state came from starting with parallel or opposed spins. The relaxation ended with a net 0.06 μB in its cell of 5 atoms, which counts as only a trace, so the final run had no spin."]}, "run_times": {"relaxation_and_ground_state": ["The learned potential PET-MAD, first guess at the structure, which DFT may not use (5 atoms): 11 s on 4 vCPUs (AMD EPYC).", "r²SCAN single point, 11 runs: from 5 s (5 atoms, 96 k-points, spin-polarised) to 14 s (10 atoms, 168 k-points, spin-polarised, light settings) on 4 vCPUs, summing to 1.8 min.", "r²SCAN single point (10 atoms, 168 k-points, spin-polarised, light settings): 9 s on 16 vCPUs (Intel Xeon).", "r²SCAN relaxation, 3 runs (5 atoms): from 10 s (972 k-points, 4 steps) to 15 s (384 k-points, spin-polarised, 5 steps) on 16 vCPUs, summing to 38 s.", "r²SCAN single point with band energies (5 atoms, 432 k-points, bands at 382 k-points): 15 s on 4 vCPUs (AMD EPYC).", "r²SCAN single point with density of states (5 atoms, 256 k-points, 2,048-point k-mesh for the density of states): 11 s on 4 vCPUs (AMD EPYC).", "r²SCAN+SOC single point with density of states (5 atoms, 256 k-points, 2,048-point k-mesh for the density of states): 19 s on 16 vCPUs (Intel Xeon).", "Together these used 27 vCPU-minutes."]}}